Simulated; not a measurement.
{"formula": "CeNi2As2", "space_group": "P4/nmm", "property": "electron–phonon coupling and superconductivity", "method": {"name": "An attempt at harmonic phonons and their coupling to the electrons by linear response in r²SCAN, without spin–orbit coupling", "program": "dft", "known_error": "In our tests, several metals that have been made had an imaginary phonon in PBEsol, and of the 48 that didn't, three had one in r²SCAN."}, "notes": ["The run wasn't on the structure given, but on the one to which it relaxes again in r²SCAN without moments.", "The remaining notes are on the crystal's structure and ground state.", "r²SCAN leaves the 4f electron of trivalent Ce at the Fermi level, which can make an insulator a metal. A partly filled 4f shell has several states in r²SCAN, and a calculation can end in one that is up to 0.1 eV per atom above the lowest.", "r²SCAN can give a metal moments that are too large, or that the real one lacks, and can choose the wrong order."], "caution": "The crystal's structure or ground state is in some doubt; see the notes after the results.", "values": {"electron_phonon_coupling_lambda": null, "superconducting_temperature_K": null}, "structure": {"origin_choice": 2, "cell": {"a": 4.221, "c": 9.289}, "sites": [["Ce", "2c", 0.25, 0.25, 0.2459], ["Ni", "2a", 0.75, 0.25, 0], ["Ni", "2c", 0.25, 0.25, 0.6151], ["As", "2b", 0.75, 0.25, 0.5], ["As", "2c", 0.25, 0.25, 0.8709]], "relaxed_in": "r²SCAN", "starting_structure": "a calculated one from the Materials Project"}, "ground_state": {"method": "r²SCAN", "program": "dft", "energy_above_hull_meV_per_atom": 0, "magnetic_order": "antiferromagnetic"}, "notes_on_the_results": {"notes": ["No value is given. The ground state has moments, which a run in PBEsol didn't keep, and this calculation is of the crystal without them. r²SCAN treats the f electrons of Ce as ordinary band electrons, which is wrong where they are nearly localised.", "In r²SCAN it has an imaginary harmonic phonon, of 4.4i meV at Γ. The crystal may distort, or be held by its atoms' own motion, or the functional may be wrong. A mode this small can also come from too few k-points. Over the two modes of that frequency, Ni has 70% of the atoms' mean square displacement and As 29%. That displacement is 100% in the plane of a and b. Of the mean square motion between Ni and its nearest neighbours (As), 3% is along the bonds and the rest across them.", "The remaining notes are on the crystal's structure and ground state.", "Learned potentials relaxed some other structures of this formula and put them higher, and DFT didn't calculate them, so one may still be lower.", "In its magnetic order, a distortion strains the crystal by up to 0.6% and shifts atoms by up to 0.03 Å, which is averaged out in the structure that is given."]}, "run_times": {"this_property": ["r²SCAN single point, 2 runs (10 atoms): 8 s (64 k-points) and 15 s (576 k-points) on 4 vCPUs (Intel Xeon).", "r²SCAN relaxation (10 atoms, 256 k-points, 5 steps): 12 s on 16 vCPUs (Intel Xeon).", "r²SCAN DFPT electron–phonon coupling with its ground state, Boltzmann resistivity and Eliashberg equations, stopped early after an imaginary phonon (10 atoms, 216 k-points, 8-point q-mesh): 4.0 min on 60 vCPUs (Intel Xeon).", "Together these used 4.1 vCPU-hours."]}}